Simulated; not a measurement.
{"formula": "SrPbMnBr6", "space_group": "P-31c", "property": "refractive index and optical absorption", "method": {"name": "r²SCAN+U+rVV10 by independent particles, moved to HSE06's gap, without excitons, local fields, phonons or spin–orbit coupling", "program": "dft", "known_error": "We have no test on magnets, and in our tests on 54 other crystals with direct gaps over 1.2 eV, it missed the refractive index measured below the gap by 3% on average."}, "notes": ["In a magnet one shift for all transitions is crude, and those within an ion's own shell, which colour many such crystals, are missing. If p, d or f levels of Pb form a band edge, spin–orbit coupling mixes them, which can brighten a weak or forbidden transition, though not one that parity forbids, and can shrink the spread between polarisations.", "Spin–orbit coupling, which is left out, narrows the band gap by an estimated 0.80 eV, and may move the onsets by as much.", "The onsets share the error of HSE06's gap. In our tests on 44 magnetic insulators of 3d metals, HSE06 missed the measured gap, mostly an edge of absorption, by 0.7 eV on average, and was usually too wide.", "The remaining notes are on the crystal's structure and ground state.", "In our tests on five chlorides and bromides, the gap in r²SCAN with a U was up to 1.5 eV too narrow.", "With spin–orbit coupling a gap in r²SCAN+U+rVV10 is usually too narrow, so it needn't be nearer the real one than the gap without.", "r²SCAN+U+rVV10 can choose the wrong magnetic order, or give one to a crystal that really has none."], "values": {"refractive_index_at_long_wavelengths": 1.98, "electronic_permittivity": 3.93, "refractive_index_at_589_nm": 2.05, "refractive_index_at_589_nm_by_polarisation": {"across c": 2.07, "along c": 2.03}, "birefringence_at_long_wavelengths": 0.033, "birefringence_at_589_nm": 0.035, "abbe_number": 19, "onset_of_direct_absorption_at_1_per_μm_eV": 4.14, "onset_above_band_gap_eV": 0.08, "onset_of_direct_absorption_at_10_per_μm_eV": 4.46, "direct_absorption_at_589_nm_per_μm": 0, "efficiency_of_an_ideal_solar_cell_0.5_μm_thick_by_direct_absorption_percent": 0.0}, "structure": {"cell": {"a": 7.315, "c": 12.768}, "sites": [["Sr", "2c", "1/3", "2/3", 0.25], ["Pb", "2b", 0, 0, 0], ["Mn", "2d", "2/3", "1/3", 0.25], ["Br", "12i", 0.0344, 0.3663, 0.6265]], "relaxed_in": "r²SCAN+U+rVV10 (U = 1.7 eV on Mn)", "starting_structure": "a calculated one from the Alexandria database"}, "ground_state": {"method": "r²SCAN+U+rVV10", "program": "dft", "energy_above_hull_meV_per_atom": 56, "magnetic_order": "antiferromagnetic"}, "notes_on_the_results": {"notes": ["Every transition is moved up by 0.52 eV, which makes the least direct gap 4.06 eV, as in HSE06. That is also its band gap.", "The transition across r²SCAN+U+rVV10's least direct gap, at H, is weak: its Kane energy 2|p|²/m is 0.47 eV, as a mean over polarisations (0.70 across c and 0.00 along c). The first transition at that point whose mean Kane energy is 1 eV or more lies 0.42 eV higher.", "Some polarisation reaches 1 per μm at 4.10 eV, and at 4.27 eV all of them do, a spread of 0.17 eV. By axis, it is first reached at 4.10 eV across c and 4.27 eV along c.", "Up to 11 eV, the mean ε₂, smoothed by 0.1 eV, has peaks of 5.3 at 6.0 eV and 4.2 at 9.3 eV.", "The remaining notes are on the crystal's structure and ground state.", "The spins lie 7.3 Å or more apart and hardly couple, so they would be paramagnetic at all but the lowest temperatures."]}, "run_times": {"this_property": ["HSE06 single point with band energies (18 atoms, 12 k-points, bands at 4 k-points, spin-polarised): 97 s on 16 vCPUs (Intel Xeon).", "r²SCAN+U+rVV10 single point with independent-particle optics (18 atoms, 75 k-points, 203 bands, k·p interpolation between the k-points, spin-polarised): 2.6 min on 16 vCPUs (Intel Xeon).", "r²SCAN+U+rVV10 single point with independent-particle optics (18 atoms, 75 k-points, 1 k-point for the optics, 69 empty bands, spin-polarised): 70 s on 16 vCPUs (Intel Xeon).", "Together these used 87 vCPU-minutes."]}}